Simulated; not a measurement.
{"formula": "UScTc2", "space_group": "P4/mmm", "property": "optical response and colour of a metal", "method": {"name": "r²SCAN", "program": "dft", "known_error": "In our tests on 21 metals, its reflectance near 633 nm missed the measured one by 4 percentage points in the median, but by 19 to 28 in copper, TiN and AuAl₂, and in an earlier test by 38 in VN."}, "notes": ["The spectrum is that of independent particles, without local fields or spin–orbit coupling. The free electrons' damping isn't calculated, but taken as 0.1 eV. The transitions between bands are smeared by 0.1 eV, and their lifetimes, which would smooth peaks and dips, are left out.", "A reflectance is a flat surface's at normal incidence, and the colour is that of its mirror reflection in daylight. They and ε are means over polarisations. The film is free-standing and has that mean ε, and the sunlight is AM1.5G. The sphere is far smaller than the wavelength, and a value for a range is a mean over photon energy. The dip is the lowest clear local minimum from 390 to 750 nm, and its place is only rough.", "These are the figures of the magnetic order that is given, and can change much with that order. The plasma energy and colour can be far off if the moments are false. Correlation, which makes the electrons of a narrow f band heavier, is left out, so the real plasma energies are probably lower. r²SCAN misplaces the f levels of uranium, so the transitions from or to them are unreliable.", "The lowest plasmon is taken as the first energy at which ε₁ rises through zero with an ε₂ under 2, or under 5 if that zero is sharp. The strongest peak of energy loss can lie far higher. Over 8 eV ε₁ often grazes zero, so the plasmon can be many eV wide, and another zero could have counted. Its energy hasn't been tested against measurement.", "The remaining notes are on the crystal's structure and ground state.", "A partly filled 5f shell has several states in r²SCAN, and a calculation can end in one that is up to 0.1 eV per atom above the lowest, with another gap and another ranking of the magnetic orders. In our tests, r²SCAN's volumes for metals with moments on uranium ran from 4% too small to 7% too large.", "DFT can miss strong correlation in the 5f bands of uranium, so the real states at the Fermi level may be quite different."], "caution": "The crystal's structure or ground state is in some doubt; see the notes after the results.", "values": {"unscreened_plasma_energy_of_free_electrons_eV": 4.92, "polarisation_of_plasmon_and_onset": "none, as they are those of the mean ε", "lowest_plasmon_eV": 14.05, "interband_onset_eV": null, "reflectance_percent": {"450 nm": 57, "550 nm": 64, "633 nm": 61, "650 nm": 60}, "permittivity_at_633_nm": {"ε1": 14, "ε2": 42}, "dip_in_reflectance": {"wavelength_nm": 440, "reflectance_percent": 56}, "interband_ε2": {"0.5 eV": 41, "0.75 eV": 36, "1 eV": 30, "1.25 eV": 33, "1.5 eV": 29, "2 eV": 43, "3 eV": 26, "5 eV": 14}, "colour_CIELAB": {"L*": 84, "a*": -3, "b*": 5, "C*": 6}, "sunlight_absorbed_by_an_opaque_piece_percent": 39, "daylight_through_a_10_nm_film_percent": 11, "width_of_hyperbolic_range_eV": 0.0, "absorption_of_a_small_sphere_in_water_um2_per_um3": {"400 to 700 nm": 8.4, "700 to 1350 nm": 3.6}, "mean_interband_ε2_from_800_to_2500_nm": 33}, "structure": {"cell": {"a": 3.314, "c": 6.546}, "sites": [["U", "1a", 0, 0, 0], ["Sc", "1b", 0, 0, 0.5], ["Tc", "2h", 0.5, 0.5, 0.2229]], "relaxed_in": "r²SCAN", "starting_structure": "a calculated one from the Open Quantum Materials Database"}, "ground_state": {"method": "r²SCAN", "program": "dft", "energy_above_hull_meV_per_atom": 77, "magnetic_order": "ferromagnetic", "kind_of_order_is_decided_in_this_method": false}, "notes_on_the_results": {"notes": ["The free electrons' plasma energy is 4.92 eV (4.9 across c and 5.0 along c). The mean ε₁ first rises through zero at 0.93 eV, but with an ε₂ of 33 that is too damped to count as a plasmon. The lowest zero that is sharp, or has little loss, is the plasmon at 14.05 eV.", "Up to 8 eV, the mean ε₂ of the transitions between bands has a local peak of 44 at 2.0 eV. It is already over 1 at 0.3 eV, the lowest energy that is looked at, so no onset is given. A clear window, in which it stays under 1 just above the plasmon, is looked for only where the plasmon lies under 5 eV.", "At 633 nm, depending on the polarisation, it reflects 64% across c and 56% along c, a contrast of 8 points.", "The absorption of a small sphere of it in water has no strong, clear peak between 0.5 and 5 eV, but rises to 34 μm² per μm³ by 5 eV. The sphere's plasmon needs ε₁ near −3.5 and a small ε₂.", "From 2.11 eV to 3.90 eV, ε₁ is negative for one polarisation and positive for another, and that is the widest of several such stretches. But to count as hyperbolic it has to be larger in size than ε₂ in both, and no such range is 0.05 eV wide. Within that stretch it comes nearest at 2.29 eV, where ε is −9.8 + 37i across c and 7.9 + 30i along c.", "The remaining notes are on the crystal's structure and ground state.", "The crystal lies 77 meV per atom above another structure of this formula, one from our own calculations in space group C2/m.", "The ground state's moments on uranium are the spins alone, without the orbital moments that spin–orbit coupling brings. The real moments on uranium, and their order, may be quite different, and in many such metals they vanish.", "The magnetic order is undecided, since the lowest states are too close to rank with confidence. DFT often gives a metal weak moments that the real one lacks, so this one's may not be real.", "The moments vanish in a run with spin–orbit coupling, so the magnetic order that is given may exist only without it."]}, "run_times": {"this_property": ["r²SCAN single point with independent-particle optics (4 atoms, 2,744 k-points, 49 empty bands, k·p interpolation between the k-points, spin-polarised): 11 min on 4 vCPUs (AMD EPYC)."]}}